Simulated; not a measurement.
{"formula": "Li2FeTeO6", "space_group": "P1", "property": "refractive index and optical absorption", "method": {"name": "r²SCAN+U by independent particles, moved to HSE06's gap, without excitons, local fields, phonons or spin–orbit coupling", "program": "dft", "known_error": "We have no test on magnets, and in our tests on 54 other crystals with direct gaps over 1.2 eV, it missed the refractive index measured below the gap by 3% on average."}, "notes": ["HSE06 can hold up moments and open a false gap in a compound that is really a metal, as many with one d electron or a mixed valence are.", "The onsets share the error of HSE06's gap. In our tests on 44 magnetic insulators of 3d metals, HSE06 missed the measured gap, mostly an edge of absorption, by 0.7 eV on average, and was usually too wide.", "The remaining notes are on the crystal's structure and ground state.", "In our tests on oxides, the gap in r²SCAN with a U missed measured ones by 0.5 eV on average, and was about as often too wide as too narrow.", "r²SCAN+U can choose the wrong magnetic order, or give one to a crystal that really has none."], "caution": "Some of these results are doubtful; see the notes after them.", "values": {"refractive_index_at_long_wavelengths": 2.67, "electronic_permittivity": 7.15, "refractive_index_at_589_nm": 3.18, "refractive_index_at_589_nm_by_polarisation": {"at 63° from a": 2.27, "at 10° from c": 3.4, "at 29° from a": 3.79}, "birefringence_at_long_wavelengths": 0.767, "birefringence_at_589_nm": 1.525, "abbe_number": null, "onset_of_direct_absorption_at_1_per_μm_eV": 1.57, "onset_above_band_gap_eV": 0.1, "onset_of_direct_absorption_at_10_per_μm_eV": 1.8, "direct_absorption_at_589_nm_per_μm": 32, "efficiency_of_an_ideal_solar_cell_0.5_μm_thick_by_direct_absorption_percent": 28.3}, "structure": {"cell": {"a": 4.966, "b": 5.015, "c": 5.236, "alpha": 61.95, "beta": 89.9, "gamma": 61.78}, "sites": [["Li", "1a", 0, 0, 0], ["Li", "1a", 0.4838, 0.0253, 0.4794], ["Fe", "1a", 0.2121, 0.5739, 0.6306], ["Te", "1a", 0.7079, 0.5818, 0.1243], ["O", "1a", 0.0843, 0.4797, 0.3508], ["O", "1a", 0.3275, 0.7319, 0.8443], ["O", "1a", 0.4377, 0.7335, 0.3527], ["O", "1a", 0.5942, 0.0636, 0.8574], ["O", "1a", 0.8142, 0.1076, 0.3359], ["O", "1a", 0.9474, 0.4681, 0.8526]], "relaxed_in": "r²SCAN+U (U = 2.5 eV on Fe)", "starting_structure": "a calculated one from the Alexandria database"}, "ground_state": {"method": "r²SCAN+U", "program": "dft", "energy_above_hull_meV_per_atom": 102, "magnetic_order": "antiferromagnetic", "kind_of_order_is_decided_in_this_method": false}, "notes_on_the_results": {"notes": ["Every transition is moved up by 0.96 eV, which makes the least direct gap 1.57 eV, as in HSE06. The band gap in HSE06 is 1.47 eV, and without phonons nothing is absorbed between the two.", "The transition across r²SCAN+U's least direct gap is forbidden or nearly so: its Kane energy 2|p|²/m is under 0.01 eV. No transition at that point up to 3.0 eV higher has a mean Kane energy of 1 eV.", "The polarisations' onsets lie close together: their spread, from where one reaches 1 per μm to where all do, is 0.07 eV.", "Up to 9 eV, the mean ε₂, smoothed by 0.1 eV, has peaks of 9.0 at 2.2 eV and 5.2 at 4.0 eV.", "Light of 589 nm lies above the direct gap, so the index there is the real part of a complex one, which we haven't tested and which can change fast with the wavelength. The mean index doesn't rise from 656 nm to 486, where it is 3.73 and 2.09, so it has no Abbe number.", "Sunlight (AM1.5G) offers 30.1 mA/cm² above the band gap of 1.47 eV, of which a film 500 nm thick on a mirror, with no reflection at its front, absorbs 26.3 by direct transitions. With only the radiative loss of a perfect absorber with that gap, a film's efficiency would be 28.3%. That is as uncertain as the absorption near the edge.", "The shift exceeds the gap that it corrects, so the strength of the absorption near the edge is uncertain. Where that absorption is strong, the index is uncertain too, even at long wavelengths. In a magnet one shift for all transitions is crude, and those within an ion's own shell, which colour many such crystals, are missing. If p, d or f levels of Te form a band edge, spin–orbit coupling mixes them, which can brighten a weak or forbidden transition, though not one that parity forbids.", "The remaining notes are on the crystal's structure and ground state.", "The crystal's relaxation began in space group R3 with 10 atoms in the primitive cell, and didn't keep that symmetry.", "The magnetic order is undecided, since the states that were compared may fill their orbitals differently.", "Against the structure on which the magnetic orders were first compared, the lowest one's relaxation strains the crystal by up to 3.0% and shifts atoms by up to 0.06 Å."]}, "run_times": {"this_property": ["HSE06 single point with band energies (20 atoms, 40 k-points, bands at 6 k-points, spin-polarised): 2.2 min on 16 vCPUs (Intel Xeon).", "r²SCAN+U single point with independent-particle optics (20 atoms, 500 k-points, 133 bands, k·p interpolation between the k-points, spin-polarised): 2.1 min on 16 vCPUs (AMD EPYC).", "r²SCAN+U single point with independent-particle optics (20 atoms, 500 k-points, 1 k-point for the optics, 35 empty bands, spin-polarised): 6.3 min on 16 vCPUs (Intel Xeon).", "Together these used 2.9 vCPU-hours."]}}